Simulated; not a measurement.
{"formula": "RhRuO4", "space_group": "P2_1/c", "property": "relaxed structure and formation energy", "method": {"name": "r²SCAN", "program": "dft", "known_error": "On oxides and halides in our tests, it missed measured formation enthalpies by 0.07 eV per atom and volumes by 1% on average. Its competing phases and elements may have used any of our builds. Put on one zero, their energies agreed within 0.13 meV per atom in nine of ten, but about one magnetic run in fifty ended in another state."}, "notes": ["A learned potential took the relaxation's first steps, and DFT finished it. No distortion of lower symmetry was looked for, except any that an order of spins or orbitals brings, so the crystal may be unstable against one.", "The hull is built from a list of measured and predicted phases of these elements, in the same method. Most of those were relaxed by a learned potential and then loosely by DFT, which in a few left the potential's cell as it was.", "In our tests the cohesive energies of 22 transition metals missed by 0.4 eV per atom on average, and a compound carries its elements' errors in proportion.", "The states at the Fermi level are averaged over about 0.1 eV.", "A label such as O1 counts that element's sites, in the structure's order.", "The formation energy is relative to fcc Rh, hcp Ru and O₂ molecules.", "Without a U, r²SCAN can turn an insulating oxide or halide with moments into a metal.", "The calculation leaves out spin–orbit coupling, which is strong on Ru, and can change or remove the moments, and with them the order and any gap.", "r²SCAN can give a metal moments that are too large, or that the real one lacks, and can choose the wrong order."], "structure": {"cell": {"a": 5.452, "b": 4.483, "c": 5.468, "beta": 110.88}, "sites": [["Rh", "2a", 0, 0, 0], ["Ru", "2d", 0.5, 0, 0.5], ["O", "4e", 0.1576, 0.191, 0.3489], ["O", "4e", 0.3491, 0.698, 0.6551]], "relaxed_in": "r²SCAN", "before_relaxation": {"source": "a calculated one from the Alexandria database", "space_group": "P2_1/c", "cell": {"a": 5.53, "b": 4.543, "c": 5.541, "beta": 111.03}, "sites": [["Rh", "2a", 0, 0, 0], ["Ru", "2d", 0.5, 0, 0.5], ["O", "4e", 0.1589, 0.1907, 0.3491], ["O", "4e", 0.3495, 0.6991, 0.6557]]}}, "values": {"formation_energy_eV_per_atom": -1.1, "energy_above_hull_meV_per_atom": 0, "cohesive_energy_eV_per_atom": 4.95, "band_gap_eV": 0.0, "states_at_fermi_level_per_eV_per_atom": 0.34, "unenhanced_sommerfeld_coefficient_mJ_per_K2_per_mol_of_atoms": 0.8, "density_g_per_cm3": 7.13, "volume_Å3_per_atom": 10.41, "magnetic_order": "antiferromagnetic", "kind_of_order_is_decided_in_this_method": true, "net_moment_μB_per_formula_unit": 0.0, "dimensions_of_bonding": 3, "is_polar": false, "nearest_neighbours_Å": {"Ru–O": 1.93, "Rh–O": 1.96}, "neighbours": {"Rh": "6 O (2 at 1.96 and 4 at 1.99 Å) [RhO₆ octahedron, angles 76 to 104°]", "Ru": "6 O (2 at 1.93, 2 at 1.95 and 2 at 1.98 Å) [RuO₆ octahedron, angles 77 to 103°]", "O1": "1 Ru at 1.95 Å and 2 Rh at 1.96 and 1.99 Å", "O2": "2 Ru at 1.93 and 1.98 Å and 1 Rh at 1.99 Å"}, "shortest_distances_of_other_pairs_Å": {"Rh–Ru": 3.1, "Rh–Rh": 3.54, "Ru–Ru": 3.54}, "lowest_mixture_of_other_formulas": [{"formula": "Rh2RuO6", "space_group": "P4_2/mnm", "share_of_atoms": 0.75, "formation_energy_eV_per_atom": -1.063, "structure_is_by_analogy": true}, {"formula": "RuO2", "space_group": "P4_2/mnm", "share_of_atoms": 0.25, "formation_energy_eV_per_atom": -1.193, "structure_is_from": "the Materials Project"}], "energy_above_that_mixture_meV_per_atom": -5}, "notes_on_the_results": {"notes": ["Through its 6 O, Rh shares edges with 2 Ru, and corners with 4 Rh (Rh–O–Rh 127°) and 4 Ru. Through its 6 O, Ru shares edges with 2 Rh, and corners with 4 Rh and 4 Ru (Ru–O–Ru 129°).", "Another structure of this formula, one from OQMD in space group Cmmm, lies 4 meV per atom below the crystal, which counts as a tie, and has nearly the same volume."]}, "run_times": {"relaxation_and_ground_state": ["The learned potential PET-MAD, first guess at the structure, which DFT may not use (12 atoms): 11 s on 4 vCPUs (Intel Xeon).", "r²SCAN single point, 6 runs (12 atoms): from 8 s (160 k-points, light settings) to 22 s (160 k-points, spin-polarised, light settings) on 4 vCPUs (Intel Xeon), summing to 89 s.", "r²SCAN single point, 8 runs: from 6 s (12 atoms, 160 k-points, spin-polarised, light settings) to 51 s (12 atoms, 672 k-points, spin-polarised) on 16 vCPUs (Intel Xeon), summing to 2.6 min.", "r²SCAN relaxation, 5 runs (12 atoms, 288 k-points, spin-polarised, 5 steps): 23 to 44 s each on 16 vCPUs (Intel Xeon), summing to 2.4 min.", "r²SCAN single point with band energies (12 atoms, 672 k-points, bands at 868 k-points, spin-polarised): 53 s on 16 vCPUs (Intel Xeon).", "Together these used 1.7 vCPU-hours."]}}